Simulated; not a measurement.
{"material": "amorphous SiO₂/largely crystalline HfO₂ with an oxide layer of 75% Al and 25% Lu", "family": "dipole layers between amorphous silica and largely crystalline hafnia", "design": {"dopant": "Al", "codopant": "Lu", "share": 25}, "added_cations_1e14_per_cm2": {"Al": 5.44, "Lu": 1.81}, "method": "Learned potentials made this structure. NEP89 quenched the two films, and PET-MAD relaxed them, and then, with every mass set to 25 u, melted the middle of the stack at 5000 K, held it at 3200 K for 4.5 ps, cooled it to 1400 K in 9 ps and then to 100 K, and relaxed it. r²SCAN at 500 eV (PAW, Γ point, dipole correction) then relaxed it for up to 12 steps, towards 0.12 eV/Å. Atoms tagged 0 stayed where the potentials put them, and those tagged 2 moved as one body. The undoped stacks' and crystalline oxides' values were calculated beforehand in the DFT code, with the same PAW files. A threshold shift is the vacuum step of a blank, which is the same stack with a layer of HfO₂, less this stack's.", "check_against_measurements": "This method missed its check: for six elements, differences between mean shifts were 0.32 V off, where 0.25 was allowed and predicting no change gives 0.44. That supports a large change's direction, and not its size. The other quantities are unchecked. Measured with Al alone, in other stacks: +40 mV for each 10¹⁴/cm² (Suarez-Segovia et al., IEEE Electron Device Letters), and +0.12 V for 0.56 nm of its oxide (Zheng et al., IEEE Transactions on Electron Devices, 2022). No measured shift was compared for Lu.", "limits": "There is no silicon channel, gate metal or fixed charge, and the layer was put at the interface by hand. The potentials have no explicit long-range electrostatics. PET-MAD's energies favour large dipoles more than r²SCAN's do, so it probably exaggerates differences between layers. The slab's free faces can set its gap. The melt's height is fixed by an assumed volume for each oxide, which the added thickness mostly repeats.", "note": "This is one small glass. Its step scatters from glass to glass by 0.6 to 1.2 V, depending on the layer, so only the mean of many is a prediction. A state's shares are as the DFT code divides it among the atoms, and another division would give other shares.", "zero_of_the_shifts": "The blank only adds HfO₂ to HfO₂, which should shift nothing, yet its vacuum step lies 0.26 ± 0.05 V from that of the stack with no layer, for an unknown cause. So the zero of these shifts is unsure by about that much, and those from the blank were mostly more negative than the measured ones. This layer's mean shift is negative from the blank and positive from the stack with no layer, so the calculation doesn't show which way it moves a threshold.", "threshold_shift_of_all_cells_V": {"mean": -0.041, "standard_error": 0.077, "cells": 127, "mean_from_the_stack_with_no_layer": 0.223}, "r2SCAN": {"vacuum_step_hafnia_less_silica_eV": -2.859, "slab_gap_eV": 3.171, "highest_filled_state_shares": {"O": 0.95, "Si": 0.04, "Hf": 0.0, "Al": 0.01, "Lu": 0.0}, "lowest_empty_state_shares": {"O": 0.41, "Si": 0.0, "Hf": 0.58, "Al": 0.0, "Lu": 0.0}, "threshold_shift_V": 0.931, "largest_force_left_eV_per_angstrom": 0.051, "dopants": {"Al": {"effective_coordination_number": 3.91, "oxygen_bond_angstrom": 1.763, "share_of_its_oxygens_on_Si": 0.58, "share_of_its_oxygens_on_Hf": 0.37}, "Lu": {"effective_coordination_number": 4.69, "oxygen_bond_angstrom": 2.198, "share_of_its_oxygens_on_Si": 0.55, "share_of_its_oxygens_on_Hf": 0.55}}, "Si_O_Si_bridges": 40, "oxygens_on_one_Si": 16, "O_O_bonds": 0}, "structure_from_the_learned_potentials": {"cell_angstrom": [10.5, 10.5, 29.0], "elements": "O O O O Si O O Si Si Si O O Si O O O O Si Si O O O O O Si Si O Si O O O O O Si Si Si O Si Si Si Si O O O O O O Si O O O O O O O O O O Si Si Si O O Si O O Si O O O Si O O O O O Hf O O Hf O O O O Hf O O O O O O O Hf O Hf O Hf O O Hf O O Hf Hf Hf Hf O Hf Hf O O Hf O O Hf O O O O O O Hf Hf O Hf O O O O O Hf Hf Hf O O Hf O Hf O O Hf O O O O O Al O O Lu Al O Al O O Al O O O Al Lu O Al O", "tags": "10110100000110001001000101100101011111111000110110010101111011101001000121111222212212211111221112221112111221121212212121112112121222221221122211111111111111111111", "positions_angstrom": [[1.79, 5.964, 10.793], [8.428, 9.501, 7.562], [1.34, 2.461, 9.662], [7.611, 7.53, 14.056], [6.46, 1.243, 6.085], [1.006, 0.034, 15.442], [7.334, 5.438, 5.802], [0.918, 10.482, 6.6], [5.293, 10.36, 8.33], [8.407, 6.592, 6.261], [3.147, 2.494, 6.168], [4.844, 8.011, 10.637], [10.095, 9.777, 15.384], [2.041, 4.934, 6.139], [6.105, 4.55, 8.052], [6.341, 0.931, 7.678], [5.38, 10.356, 9.942], [0.314, 2.493, 8.412], [7.405, 8.448, 8.257], [1.554, 10.397, 10.293], [0.814, 1.424, 7.322], [8.409, 8.034, 5.43], [5.873, 8.886, 7.869], [4.64, 5.352, 10.144], [0.693, 5.272, 7.006], [6.075, 9.081, 10.724], [6.073, 2.192, 12.44], [3.574, 0.929, 6.214], [9.287, 2.164, 8.805], [5.47, 2.889, 9.966], [3.861, 0.274, 7.689], [6.866, 10.329, 14.727], [2.281, 0.068, 5.702], [0.524, 9.467, 9.403], [2.058, 6.111, 12.401], [9.078, 4.678, 11.534], [3.653, 6.465, 12.415], [0.613, 6.366, 9.786], [9.104, 1.136, 10.086], [7.107, 6.202, 13.247], [5.298, 9.913, 15.234], [7.872, 6.982, 7.753], [10.147, 10.115, 5.651], [5.003, 0.852, 5.416], [9.408, 9.436, 13.928], [0.337, 7.958, 9.936], [0.218, 3.897, 7.671], [6.693, 2.588, 11.027], [1.862, 4.72, 13.155], [9.927, 5.966, 6.235], [1.153, 6.205, 8.234], [6.664, 9.41, 12.173], [7.592, 0.254, 5.425], [2.54, 1.54, 17.442], [3.555, 4.084, 8.179], [7.591, 1.307, 10.562], [1.055, 7.153, 13.101], [7.733, 3.876, 11.068], [1.266, 1.404, 10.928], [6.264, 4.364, 6.42], [4.768, 6.519, 11.248], [9.574, 10.167, 9.62], [9.812, 5.45, 10.276], [4.898, 4.13, 9.093], [10.162, 1.433, 11.298], [6.743, 2.852, 5.971], [3.355, 4.049, 6.554], [8.615, 5.859, 12.631], [0.94, 9.397, 7.804], [4.732, 4.597, 5.865], [8.635, 9.6, 5.953], [7.361, 8.512, 9.868], [4.547, 9.52, 21.769], [8.575, 7.722, 19.948], [5.023, 2.605, 18.262], [4.683, 5.176, 16.299], [10.437, 4.627, 17.318], [7.316, 0.773, 23.529], [2.018, 9.518, 21.563], [0.776, 2.52, 23.151], [7.316, 7.776, 23.54], [6.514, 5.088, 14.192], [7.315, 4.269, 23.535], [4.872, 4.274, 23.577], [4.271, 0.722, 18.192], [4.872, 7.768, 23.58], [4.551, 2.522, 21.764], [5.876, 0.555, 19.496], [7.841, 2.134, 17.731], [8.233, 4.132, 19.954], [3.111, 4.156, 19.953], [4.384, 0.396, 14.348], [6.021, 2.52, 23.158], [9.794, 9.519, 21.772], [4.165, 4.468, 18.043], [6.168, 7.728, 18.827], [6.823, 2.608, 19.427], [4.874, 0.772, 23.58], [7.267, 6.029, 21.58], [6.019, 9.52, 23.161], [0.806, 6.392, 17.641], [1.0, 7.82, 19.673], [9.506, 0.779, 18.284], [0.77, 6.02, 23.154], [1.704, 2.669, 19.252], [1.735, 9.779, 19.469], [8.348, 0.841, 19.947], [3.433, 7.77, 22.049], [6.015, 6.021, 23.161], [0.548, 1.034, 19.653], [9.14, 0.324, 16.211], [8.68, 7.772, 22.062], [3.554, 6.385, 18.619], [7.265, 9.522, 21.576], [7.466, 5.94, 19.417], [4.55, 6.022, 21.761], [10.128, 4.274, 23.582], [10.01, 3.817, 12.501], [2.069, 7.773, 23.527], [8.401, 9.451, 18.11], [9.796, 6.024, 21.768], [1.782, 5.876, 19.405], [7.595, 1.613, 15.754], [0.133, 2.424, 17.38], [3.436, 4.271, 22.046], [4.932, 8.373, 15.37], [8.809, 2.644, 14.778], [2.022, 2.523, 21.563], [5.954, 4.692, 19.078], [2.069, 4.267, 23.52], [7.072, 9.421, 19.509], [3.438, 0.77, 22.046], [8.684, 4.272, 22.061], [10.129, 0.772, 23.58], [9.798, 2.524, 21.768], [0.774, 9.518, 23.153], [2.116, 4.175, 17.668], [8.686, 0.772, 22.058], [2.069, 0.768, 23.517], [8.837, 5.943, 17.914], [9.92, 7.877, 18.168], [2.02, 6.027, 21.567], [10.127, 7.768, 23.584], [7.271, 2.526, 21.574], [3.365, 9.29, 18.364], [0.369, 9.696, 18.032], [5.218, 4.241, 14.926], [3.104, 0.888, 19.933], [10.14, 5.0, 15.335], [9.898, 6.956, 14.258], [5.07, 1.885, 13.785], [2.205, 1.892, 12.12], [10.17, 3.569, 14.213], [0.434, 4.297, 19.461], [5.922, 2.595, 15.256], [7.669, 9.235, 13.558], [1.202, 2.703, 14.724], [10.032, 8.247, 16.054], [6.211, 6.394, 11.957], [1.305, 1.62, 16.134], [4.589, 7.794, 17.372], [5.459, 10.399, 16.814], [2.342, 3.104, 13.369], [3.992, 3.29, 13.949]]}, "structure_after_r2SCAN": {"cell_angstrom": [10.5, 10.5, 29.0], "elements": "O O O O Si O O Si Si Si O O Si O O O O Si Si O O O O O Si Si O Si O O O O O Si Si Si O Si Si Si Si O O O O O O Si O O O O O O O O O O Si Si Si O O Si O O Si O O O Si O O O O O Hf O O Hf O O O O Hf O O O O O O O Hf O Hf O Hf O O Hf O O Hf Hf Hf Hf O Hf Hf O O Hf O O Hf O O O O O O Hf Hf O Hf O O O O O Hf Hf Hf O O Hf O Hf O O Hf O O O O O Al O O Lu Al O Al O O Al O O O Al Lu O Al O", "tags": "10110100000110001001000101100101011111111000110110010101111011101001000121111222212212211111221112221112111221121212212121112112121222221221122211111111111111111111", "positions_angstrom": [[1.793, 5.975, 10.78], [8.428, 9.501, 7.562], [1.339, 2.472, 9.66], [7.607, 7.498, 13.991], [6.46, 1.243, 6.085], [0.959, -0.034, 15.276], [7.334, 5.438, 5.802], [0.918, 10.482, 6.6], [5.293, 10.36, 8.33], [8.407, 6.592, 6.261], [3.147, 2.494, 6.168], [4.788, 7.99, 10.599], [10.043, 9.728, 15.2], [2.041, 4.934, 6.139], [6.105, 4.55, 8.052], [6.341, 0.931, 7.678], [5.356, 10.354, 9.939], [0.314, 2.493, 8.412], [7.405, 8.448, 8.257], [1.56, 10.392, 10.276], [0.814, 1.424, 7.322], [8.409, 8.034, 5.43], [5.873, 8.886, 7.869], [4.621, 5.325, 10.154], [0.693, 5.272, 7.006], [6.024, 9.056, 10.687], [6.075, 2.207, 12.406], [3.574, 0.929, 6.214], [9.287, 2.164, 8.805], [5.45, 2.862, 9.94], [3.861, 0.274, 7.689], [6.803, 10.28, 14.621], [2.281, 0.068, 5.702], [0.524, 9.465, 9.392], [2.072, 6.136, 12.376], [9.057, 4.662, 11.424], [3.679, 6.419, 12.425], [0.618, 6.381, 9.766], [9.108, 1.123, 10.072], [7.1, 6.182, 13.175], [5.219, 9.858, 15.06], [7.872, 6.982, 7.753], [10.147, 10.115, 5.651], [5.003, 0.852, 5.416], [9.365, 9.421, 13.746], [0.332, 7.962, 9.942], [0.218, 3.897, 7.671], [6.687, 2.569, 10.973], [1.793, 4.761, 13.145], [9.927, 5.966, 6.235], [1.153, 6.205, 8.234], [6.568, 9.382, 12.148], [7.592, 0.254, 5.425], [2.424, 1.44, 17.282], [3.555, 4.084, 8.179], [7.593, 1.283, 10.553], [1.114, 7.229, 13.059], [7.706, 3.873, 10.981], [1.269, 1.393, 10.898], [6.264, 4.364, 6.42], [4.757, 6.508, 11.225], [9.57, 10.152, 9.617], [9.805, 5.465, 10.214], [4.898, 4.13, 9.093], [10.169, 1.411, 11.284], [6.743, 2.852, 5.971], [3.355, 4.049, 6.554], [8.6, 5.814, 12.559], [0.94, 9.397, 7.804], [4.732, 4.597, 5.865], [8.635, 9.6, 5.953], [7.338, 8.497, 9.871], [4.389, 9.374, 21.552], [8.419, 7.6, 19.73], [4.885, 2.486, 18.074], [4.615, 5.217, 16.19], [10.294, 4.511, 17.121], [7.158, 0.628, 23.312], [1.86, 9.373, 21.346], [0.618, 2.375, 22.934], [7.158, 7.631, 23.324], [6.496, 5.08, 14.128], [7.158, 4.124, 23.318], [4.714, 4.129, 23.36], [4.154, 0.592, 18.012], [4.714, 7.623, 23.363], [4.393, 2.377, 21.547], [5.74, 0.427, 19.31], [7.731, 2.034, 17.548], [8.105, 4.008, 19.74], [2.978, 4.015, 19.747], [4.324, 0.406, 14.234], [5.863, 2.375, 22.941], [9.636, 9.374, 21.555], [4.032, 4.353, 17.868], [6.045, 7.584, 18.566], [6.681, 2.493, 19.22], [4.716, 0.627, 23.363], [7.109, 5.884, 21.363], [5.861, 9.374, 22.944], [0.663, 6.274, 17.446], [0.849, 7.7, 19.463], [9.386, 0.665, 18.098], [0.613, 5.875, 22.937], [1.564, 2.537, 19.048], [1.615, 9.639, 19.247], [8.211, 0.689, 19.744], [3.275, 7.625, 21.832], [5.857, 5.876, 22.944], [0.42, 0.904, 19.462], [9.076, 0.268, 16.024], [8.522, 7.627, 21.845], [3.435, 6.267, 18.479], [7.108, 9.376, 21.359], [7.322, 5.817, 19.191], [4.392, 5.877, 21.544], [9.97, 4.129, 23.365], [10.004, 3.784, 12.356], [1.911, 7.628, 23.31], [8.272, 9.339, 17.884], [9.638, 5.879, 21.551], [1.642, 5.758, 19.192], [7.533, 1.577, 15.562], [0.029, 2.322, 17.209], [3.278, 4.126, 21.829], [4.833, 8.319, 15.12], [8.765, 2.641, 14.657], [1.864, 2.378, 21.346], [5.819, 4.549, 18.914], [1.911, 4.122, 23.303], [6.934, 9.284, 19.268], [3.28, 0.625, 21.829], [8.526, 4.127, 21.844], [9.971, 0.627, 23.363], [9.64, 2.379, 21.551], [0.616, 9.373, 22.936], [2.004, 4.082, 17.455], [8.528, 0.626, 21.841], [1.911, 0.623, 23.3], [8.688, 5.819, 17.69], [9.792, 7.766, 17.948], [1.862, 5.882, 21.35], [9.969, 7.623, 23.368], [7.113, 2.381, 21.357], [3.241, 9.146, 18.151], [0.237, 9.583, 17.84], [5.173, 4.258, 14.821], [2.972, 0.74, 19.736], [10.081, 4.958, 15.167], [9.906, 6.9, 14.098], [4.993, 1.903, 13.681], [2.221, 1.897, 12.079], [10.124, 3.535, 14.054], [0.31, 4.176, 19.253], [5.857, 2.602, 15.169], [7.628, 9.188, 13.464], [1.136, 2.673, 14.597], [9.969, 8.196, 15.87], [6.224, 6.402, 11.885], [1.214, 1.552, 15.964], [4.451, 7.611, 17.094], [5.346, 10.266, 16.66], [2.296, 3.14, 13.284], [3.942, 3.326, 13.863]]}, "run_times": ["melt and quench of 2 cells with the learned potential PET-MAD, 64 runs (164 atoms): 2,126 to 6,002 s each on 4 vCPUs (AMD EPYC, Intel Xeon).", "r²SCAN relaxation, 128 runs (164 atoms): 113 to 1,000 s each on 16 vCPUs (AMD EPYC, Intel Xeon).", "HSE06 single point, 4 runs (164 atoms): 379 to 558 s each on 16 vCPUs (AMD EPYC)."]}